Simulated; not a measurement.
{"material": "amorphous Ge₄₉Sb₉S₂₁Te₂₁", "family": "selector and phase-change alloys", "design": {"base": "Ge", "second": "Sb", "second_percent": 9, "third": "S", "third_percent": 21, "fourth": "Te", "fourth_percent": 21}, "nominal_atomic_percent": {"Ge": 49.0, "S": 21.0, "Sb": 9.0, "Te": 21.0}, "method": "One cell of this glass, which learned potentials quenched from the melt and DFT then relaxed. One cell's values scatter about the glass's. The melts were cooled under a load, which was chosen to bring six trial glasses near their measured densities. So fast a quench leaves more disorder than a real glass has, and the composition may really crystallise or unmix. VASP then calculated the cells in r²SCAN+rVV10 at one k-point, without spin. A cell counts as relaxed if no force is over 0.15 eV/Å. A learned potential proposes how the ions follow a strain or a field, and directions in which it slides are pinned. That can leave one cell's modulus a fifth too high. The moduli are Voigt's averages, an upper bound. Neighbours are counted within 0.4 Å of the sum of their covalent radii but not across four-membered rings, and their means are over the atoms. The mean bond length averages each kind of bond's median. The formation energy is from the elements' crystals and molecules, whose runs had their own cutoff and k-meshes, with no correction. The electrons' responses are plain r²SCAN's. The spectrum is of independent electrons on a finer mesh, with the empty bands raised by HSE06's shift. Tauc's line is fitted where α is 100,000 to 400,000 per cm. The index is at 1550 nm, from that spectrum alone. The index leaves out the defects' absorption, below the Tauc gap or under 0.25 eV in r²SCAN. A nearly gapless cell's index can be a fifth from the others'.", "check_against_measurements": {"summary": "Against measurements on chalcogenide films and glasses, this method's mean error, and its root-mean-square error in a change, were: density 3% low and 4% (32 cases, and 1 with no value); Young's modulus 14% low and 20% (32 cases); index 7% high and 11% (18 cases); dielectric constant κ 4% high and 24% (8 cases, and 2 with no value); Tauc gap 22% low and 29% (27 cases). Over amorphous materials of all sorts, they were 1% high and 2% for 50 bond lengths, and 1% high and 13% for 53 coordination numbers. Between like materials the Tauc gap did no better than predicting no change. There were too few cases to judge dielectric constant κ. No formation energy or thermal conductivity was compared.", "properties": {"density": {"bar": "met", "least_change_taken_as_resolved": "10%"}, "Young's modulus": {"bar": "missed, with an error in a change of 20%, against a bar of 13% and 44% for predicting no change", "least_change_taken_as_resolved": "22%"}, "refractive index": {"bar": "missed, with an error in a change of 11%, against a bar of 3.5% and 22% for predicting no change", "least_change_taken_as_resolved": "13%"}, "mean bond length": {"bar": "missed, with an error in a change of 2.7% among films, against a bar of 2% and 22% for predicting no change", "least_change_taken_as_resolved": "4%"}, "mean coordination number": {"bar": "missed, with an error in a change of 13% (15% among films), against a bar of 10% and 69% for predicting no change", "least_change_taken_as_resolved": "17%"}}, "failed": {"Tauc gap, between like materials": "an error in a change of 29%, against a bar of 9% and 24% for predicting no change"}}, "atoms_in_the_cell": {"Ge": 50, "S": 21, "Sb": 10, "Te": 21}, "density_g_per_cm3": 4.851, "youngs_modulus_gpa": 33.692, "mean_coordination": 3.137, "mean_bond_length_angstrom": 2.542, "formation_energy_ev_per_atom": -0.005, "bulk_modulus_gpa": 24.116, "shear_modulus_gpa": 13.295, "failures": [], "structure_from_the_learned_potential": {"cubic_cell_side_angstrom": 14.179, "positions_angstrom": {"Ge": [[0.574, 6.302, 4.737], [10.829, 9.92, 3.157], [10.669, 4.978, 5.7], [13.6, 11.45, 6.625], [10.007, 0.715, 4.509], [2.653, 11.932, 2.692], [4.026, 6.604, 9.611], [10.78, 4.416, 12.554], [13.356, 10.21, 12.164], [7.261, 6.058, 11.04], [3.329, 3.107, 9.657], [11.717, 6.652, 9.429], [8.939, 8.661, 4.256], [8.627, 0.389, 8.271], [7.969, 3.33, 5.672], [0.625, 2.332, 7.344], [13.723, 7.951, 13.32], [10.6, 1.644, 9.088], [11.518, 3.157, 7.308], [10.435, 10.321, 0.701], [9.612, 3.224, 10.712], [6.251, 5.778, 3.652], [6.735, 12.526, 11.924], [11.566, 6.981, 6.878], [1.174, 13.566, 3.937], [7.171, 8.877, 14.039], [4.844, 9.229, 5.082], [2.821, 9.922, 12.142], [13.113, 13.309, 3.005], [7.99, 2.349, 2.067], [13.394, 2.441, 4.174], [1.142, 11.692, 11.736], [12.656, 6.06, 11.802], [4.799, 6.748, 5.578], [13.662, 12.695, 0.688], [4.834, 3.609, 11.568], [13.558, 7.353, 1.744], [13.294, 1.741, 12.563], [6.497, 1.141, 9.328], [3.02, 13.643, 11.776], [11.867, 12.036, 8.502], [5.004, 12.747, 2.105], [4.328, 0.91, 13.497], [7.121, 2.561, 11.245], [11.904, 11.709, 13.436], [12.732, 4.853, 4.257], [12.474, 9.97, 9.857], [1.693, 10.096, 8.179], [8.763, 7.253, 0.791], [3.229, 11.809, 6.4]], "S": [[10.701, 8.596, 10.108], [1.184, 11.202, 1.045], [12.903, 8.982, 3.305], [7.997, 0.94, 6.142], [1.057, 13.198, 6.173], [5.233, 6.172, 1.671], [12.267, 5.521, 2.149], [2.762, 10.293, 4.562], [3.98, 3.146, 13.566], [9.514, 2.964, 3.838], [12.138, 1.126, 2.784], [4.867, 5.894, 11.722], [14.103, 8.602, 8.797], [13.425, 3.977, 8.24], [8.247, 10.843, 0.399], [1.14, 11.9, 9.453], [1.389, 6.916, 2.728], [10.724, 8.167, 0.073], [12.822, 1.438, 6.193], [3.91, 0.527, 1.464], [0.417, 0.397, 14.007]], "Sb": [[13.63, 8.443, 6.029], [6.672, 9.969, 3.301], [9.119, 11.939, 8.214], [9.108, 11.412, 11.084], [10.491, 13.681, 12.28], [4.875, 8.584, 1.194], [7.176, 12.283, 5.209], [12.406, 14.138, 10.15], [8.985, 6.178, 3.278], [1.685, 5.223, 9.365]], "Te": [[5.965, 10.426, 7.103], [5.875, 3.157, 3.814], [8.366, 5.138, 13.479], [5.1, 13.146, 9.923], [1.661, 1.21, 10.139], [11.524, 12.007, 4.701], [1.72, 1.926, 3.814], [7.157, 8.689, 11.449], [3.847, 9.279, 9.802], [0.509, 4.423, 12.029], [6.06, 6.47, 7.9], [8.362, 13.867, 2.606], [9.51, 8.644, 6.814], [11.425, 2.691, 0.146], [4.746, 11.363, 13.393], [2.624, 5.236, 6.011], [4.926, 2.411, 7.693], [9.493, 5.222, 9.032], [2.192, 7.643, 13.245], [7.089, 0.786, 13.224], [4.763, 13.651, 4.783]]}}, "structure_relaxed_by_dft": {"cubic_cell_side_angstrom": 14.108, "positions_angstrom": {"Ge": [[0.546, 6.327, 4.746], [10.69, 9.875, 3.18], [10.651, 4.931, 5.662], [13.93, 11.563, 7.017], [9.926, 0.728, 4.469], [2.545, 11.779, 2.721], [3.928, 6.638, 9.566], [10.856, 4.249, 12.407], [13.31, 10.148, 12.16], [7.247, 5.838, 11.11], [3.235, 3.115, 9.442], [11.633, 6.592, 9.385], [8.77, 8.746, 4.349], [8.538, 0.498, 8.136], [8.003, 3.487, 5.523], [0.707, 2.394, 7.437], [13.565, 7.852, 13.321], [10.5, 1.687, 8.984], [11.58, 3.136, 7.271], [10.306, 10.262, 0.726], [9.524, 3.285, 10.566], [6.164, 5.844, 3.596], [6.787, 12.524, 11.983], [11.477, 6.949, 6.855], [1.136, 13.463, 3.927], [7.064, 8.762, 13.948], [4.785, 9.248, 4.952], [2.493, 9.92, 12.192], [12.95, 13.171, 3.108], [7.842, 2.33, 2.032], [13.406, 2.422, 4.143], [0.965, 11.82, 11.51], [12.584, 6.002, 11.74], [4.69, 6.784, 5.501], [13.543, 12.496, 0.822], [4.621, 3.618, 11.441], [13.429, 7.307, 1.757], [13.641, 1.617, 12.461], [6.451, 1.224, 9.237], [3.223, 13.447, 11.806], [11.894, 12.076, 8.538], [4.905, 12.537, 2.085], [4.496, 0.902, 13.405], [7.009, 2.757, 11.094], [11.804, 11.635, 13.408], [12.692, 4.819, 4.23], [12.422, 9.916, 9.855], [1.888, 9.731, 8.12], [8.68, 7.178, 0.871], [3.368, 11.895, 6.434]], "S": [[10.7, 8.53, 10.177], [1.034, 10.906, 1.197], [12.774, 8.916, 3.313], [7.909, 1.127, 6.04], [1.258, 13.353, 6.198], [5.148, 6.203, 1.61], [12.24, 5.402, 2.077], [2.682, 10.307, 4.632], [3.777, 3.057, 13.424], [9.484, 2.96, 3.672], [12.085, 1.113, 2.818], [4.69, 5.883, 11.636], [14.028, 8.479, 8.789], [13.252, 3.661, 8.713], [8.137, 10.768, 0.301], [1.241, 11.711, 9.117], [1.349, 6.957, 2.733], [10.598, 8.104, 0.101], [12.859, 1.451, 6.198], [4.178, 0.559, 1.481], [0.562, 0.116, 14.012]], "Sb": [[13.518, 8.477, 6.036], [6.582, 9.961, 3.098], [9.172, 12.005, 8.063], [9.016, 11.444, 10.862], [10.33, 13.586, 12.287], [4.677, 8.589, 1.088], [7.245, 12.078, 5.149], [12.266, 0.075, 10.248], [8.897, 6.266, 3.394], [1.578, 5.27, 9.113]], "Te": [[5.968, 10.287, 7.055], [5.767, 3.237, 3.768], [8.491, 4.995, 13.542], [5.2, 13.075, 9.871], [1.695, 1.069, 9.769], [11.379, 11.869, 4.769], [1.734, 1.842, 3.539], [7.37, 8.491, 11.385], [3.868, 9.279, 9.996], [0.656, 4.513, 11.835], [5.933, 6.48, 7.819], [8.352, 13.749, 2.514], [9.42, 8.586, 6.918], [11.558, 2.403, 14.03], [4.485, 11.359, 13.29], [2.612, 5.167, 5.94], [4.896, 2.442, 7.522], [9.234, 5.343, 9.016], [2.082, 7.587, 13.289], [7.24, 1.016, 13.043], [4.869, 13.556, 4.769]]}}, "run_times": ["melt and quench on a learned NEP in LAMMPS, and an anneal on PET-MAD-S 1.6, 6 runs (98 to 102 atoms): 1,014 to 1,264 s each on 4 vCPUs (AMD EPYC).", "r²SCAN+rVV10 relaxation in VASP, 6 runs (98 to 102 atoms): 616 to 1,089 s each on 16 vCPUs (AMD EPYC, Intel Xeon).", "r²SCAN response to a field in VASP, with no result, 2 runs: 108 to 9,243 s each on 16 vCPUs (AMD EPYC).", "r²SCAN+rVV10 elastic constants in VASP, 6 runs (98 to 102 atoms): 888 to 1,740 s each on 16 vCPUs (AMD EPYC, Intel Xeon).", "HSE06 levels in VASP, 4 runs (98 to 102 atoms): 202 to 284 s each on 16 vCPUs (AMD EPYC, Intel Xeon).", "r²SCAN optical spectrum in VASP, 4 runs (98 to 102 atoms): 436 to 975 s each on 16 vCPUs (AMD EPYC, Intel Xeon).", "r²SCAN response to a field in VASP, 2 runs (102 atoms): 1,873 to 2,189 s each on 16 vCPUs (AMD EPYC, Intel Xeon).", "r²SCAN+rVV10 force constants in VASP, 2 runs (102 atoms): 526 to 596 s each on 16 vCPUs (AMD EPYC, Intel Xeon)."]}